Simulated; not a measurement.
{"formula": "Fe2CuGe2", "space_group": "Pmma", "property": "surface energy and work function", "of": {"face": "(0 0 1)", "termination": "half a plane of Cu, with Fe at 1.08 Å beneath it as cut"}, "method": {"name": "r²SCAN on a slab", "program": "dft", "known_error": "In our r²SCAN tests on four faces of Fe and Ni, work functions were 0.25 to 1.0 eV too low, and Fe's mean surface energy matched measurement; other magnets' are untested."}, "notes": ["The slab was started in the crystal's magnetic order, and no other was tried at the face.", "The surface stress is rough: in our test on one face of a metal, it went from 0.8 to 1.9 N/m with the mesh and the thickness.", "The moments are sizes, for each element's outermost atoms, however deep those lie. Each is within a sphere whose radius is about 0.4 of its atom's shortest bond, so a change in that bond at the face changes the value by that alone.", "The cut leaves half of one plane on each side, and a face that ends in a whole plane can have very different values.", "The cut breaks 30.7 Cu–Ge (2.68 to 2.81 Å), 20.5 Fe–Cu (2.57 Å) and 10.2 Fe–Ge (2.40 Å) bonds per nm², for the two new faces together.", "The slab is bare and stoichiometric. A learned potential (PET-OMat) chose its cut and starting positions, from which r²SCAN relaxed it. A reconstruction may have been missed, and no other thickness was tried.", "The remaining notes are on the crystal's structure and ground state.", "r²SCAN puts the magnetic metals Cr, Fe and Co too low in energy beside many of their compounds, so one that has been made can seem unstable, most of all where that element is among its competing phases.", "r²SCAN can give a metal moments that are too large, or that the real one lacks, and can choose the wrong order."], "caution": "The crystal's structure or ground state is in some doubt; see the notes after the results.", "values": {"surface_energy_J_per_m2": 1.67, "work_function_eV": 4.43, "tensile_surface_stress_averaged_over_directions_N_per_m": 0.1, "outer_atoms_move_out_from_slab_middle_A": {"Cu": -0.49}, "moment_within_spheres_of_topmost_atoms_μB": {"Fe": 2.84}, "their_moment_within_spheres_in_the_crystal_μB": {"Fe": 2.37}}, "structure": {"cell": {"a": 4.918, "b": 3.97, "c": 6.92}, "sites": [["Fe", "2a", 0, 0, 0], ["Fe", "2e", 0.25, 0, 0.3447], ["Cu", "2d", 0, 0.5, 0.5], ["Ge", "2e", 0.25, 0, 0.6913], ["Ge", "2f", 0.25, 0.5, 0.1356]], "relaxed_in": "r²SCAN", "starting_structure": "a measured one from the Crystallography Open Database", "slab": {"atoms": 40, "thickness_A": 13.8, "surface_cell": {"a": 4.92, "b": 7.94, "gamma": 90.0}}}, "ground_state": {"method": "r²SCAN", "program": "dft", "energy_above_hull_meV_per_atom": 52, "magnetic_order": "antiferromagnetic"}, "notes_on_the_results": {"notes": ["Another cut of this face gives 1.62 J/m², as the mean of its two sides.", "Another cut of this face gives 1.55 J/m², as the mean of its two sides.", "The remaining notes are on the crystal's structure and ground state.", "Against the structure on which the magnetic orders were first compared, the lowest one's relaxation strains the crystal by up to 2.6% and shifts atoms by up to 0.12 Å."]}, "run_times": {"this_property": ["The learned potential PET-OMat, first guess at the structure, which DFT may not use (20 atoms): 8 s on 4 vCPUs (AMD EPYC).", "The learned potential PET-OMat, screening and relaxations of candidate slabs, 3 runs (at most 96 atoms): from 59 s (1 face) to 4.1 min (11 faces) on 16 vCPUs (AMD EPYC), summing to 6.3 min.", "r²SCAN relaxation in a fixed cell, 6 runs (spin-polarised, cell with vacuum): from 2.1 min (40 atoms, 40 k-points, 5 steps) to 7.3 min (60 atoms, 25 k-points, 5 steps) on 16 vCPUs (AMD EPYC), summing to 27 min.", "r²SCAN single point, 9 runs (spin-polarised): from 76 s (20 atoms, 686 k-points) to 6.1 min (60 atoms, 49 k-points, cell with vacuum) on 16 vCPUs (AMD EPYC), summing to 27 min.", "Together these used 16 vCPU-hours.", "These runs were for 6 cuts of its faces together."]}}